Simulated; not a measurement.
{"formula": "As2S5", "space_group": "C2/c", "property": "relaxed structure and formation energy", "method": {"name": "r²SCAN+rVV10", "program": "dft", "known_error": "On crystals of molecules or chains in our tests, it missed measured formation enthalpies by 0.07 eV per atom and volumes by 3% on average. Its competing phases and elements may have used any of our builds. Put on one zero, their energies agreed within 0.13 meV per atom in nine of ten, but about one magnetic run in fifty ended in another state."}, "notes": ["The hull is built from a list of measured and predicted phases of these elements, in the same method. Most of those were relaxed by a learned potential and then loosely by DFT, which in a few left the potential's cell as it was.", "A label such as S1 counts that element's sites, in the structure's order.", "The formation energy is relative to grey As and orthorhombic S₈.", "The gap in r²SCAN+rVV10 is typically 20 to 30% too narrow, by our tests."], "values": {"formation_energy_eV_per_atom": -0.056, "energy_above_hull_meV_per_atom": 67, "cohesive_energy_eV_per_atom": 3.13, "band_gap_eV": 1.56, "gap_is_direct": false, "least_direct_gap_eV": 1.6, "density_g_per_cm3": 2.92, "volume_Å3_per_atom": 25.16, "magnetic_order": "none", "dimensions_of_bonding": 1, "is_polar": false, "nearest_neighbours_Å": {"S–S": 1.98, "As–S": 2.25}, "neighbours": {"As": "3 S (1 at 2.25 and 2 at 2.31 Å) [AsS₃ trigonal pyramid]", "S1": "2 As at 2.31 Å (99° apart)", "S2": "2 S at 1.98 and 2.25 Å (107° apart)", "S3": "2 As at 2.25 and 2.31 Å (99° apart)"}, "lowest_mixture_of_other_formulas": [{"formula": "As2S3", "space_group": "P2_1/c", "share_of_atoms": 0.714, "formation_energy_eV_per_atom": -0.172, "structure_is_from": "the Materials Project"}, {"formula": "S", "share_of_atoms": 0.286}], "energy_above_that_mixture_meV_per_atom": 67}, "measured": ["Measured on As2S5 (amorphous): formation enthalpy -146 kJ/mol (298.15 K).", "Measured on As2S5 (phase not stated): formation enthalpy -35 kcal/mol (298 K).", "Measured on As2S5 (amorphous): formation enthalpy -34.76 kcal/mol (298 K).", "Measured on As2S5 (amorphous): optical gap 2.2 eV (optical absorption edge)."], "structure": {"cell": {"a": 14.224, "b": 8.616, "c": 6.201, "beta": 112.05}, "sites": [["As", "8f", 0.1263, 0.0888, 0.2716], ["S", "4e", 0, 0.9137, 0.25], ["S", "8f", 0.0399, 0.4197, 0.4195], ["S", "8f", 0.223, 0.077, 0.665]], "relaxed_in": "r²SCAN+rVV10", "before_relaxation": {"source": "a calculated one from the Open Quantum Materials Database", "space_group": "C2/c", "cell": {"a": 14.651, "b": 8.76, "c": 6.261, "beta": 108.93}, "sites": [["As", "8f", 0.1211, 0.0887, 0.2472], ["S", "4e", 0, 0.9156, 0.25], ["S", "8f", 0.0376, 0.4195, 0.4125], ["S", "8f", 0.214, 0.0754, 0.6286]]}}, "notes_on_the_results": {"notes": ["DFT reaches this structure both by itself and after a learned potential has taken the relaxation's first steps. No distortion of lower symmetry was looked for, except any that an order of spins or orbitals brings, so the crystal may be unstable against one.", "Through its 3 S, As shares corners with 3 As (As–S–As 99°).", "The strongest bonds, judged by their lengths, form chains, and the shortest contact between those is As–S at 3.37 Å.", "Another structure of this formula, one from OQMD in space group Fdd2, whose strongest bonds, judged by their lengths, form a three-dimensional network, lies 2 meV per atom below the crystal, which counts as a tie, and its volume is about 10% larger.", "No moments survive from a start with parallel spins.", "The band gap is indirect, from a point near k = (0, 0.43, 0) to the zone-boundary point k = (1, 0, 0). The least direct gap lies at a point near k = (0, 0.4, 0). Here k is in the reciprocal axes of the conventional cell."]}, "run_times": {"relaxation_and_ground_state": ["The learned potential PET-MAD, first guess at the structure, which DFT may not use (14 atoms): 15 s on 4 vCPUs (AMD EPYC).", "r²SCAN+rVV10 single point, 2 runs (14 atoms, 24 k-points, spin-polarised): 12 s each on 4 vCPUs (AMD EPYC).", "r²SCAN+rVV10 relaxation, 3 runs (14 atoms): from 10 s (126 k-points, 2 steps) to 12 s (24 k-points, 12 steps) on 16 vCPUs (AMD EPYC), summing to 33 s.", "r²SCAN+rVV10 single point with band energies, 2 runs (14 atoms, 30 k-points): 6 s (bands at 41 k-points) and 10 s (bands at 77 k-points) on 16 vCPUs (AMD EPYC).", "Together these used 16 vCPU-minutes."]}}